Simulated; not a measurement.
{"formula": "LiIn", "space_group": "Fd-3m", "property": "the elastic constants, and the bulk, shear and Young's moduli", "method": {"name": "small strains, starting from the crystal as relaxed in BEEF-vdW", "program": "VASP 6.6.1", "run_in": "BEEF-vdW", "as_run": ["VASP strained the relaxed crystal, in BEEF-vdW."], "by_quantity": ["elastic constant C₁₁, elastic constant C₁₂, elastic constant C₁₃, elastic constant C₃₃, elastic constant C₄₄, elastic constant C₆₆: BEEF-vdW; from a calculation that gave no moduli"], "in_general": "The cell is strained slightly along each independent direction, its atoms are relaxed, and the elastic constants are read from the stresses, in the ground state's own method and magnetic order. The moduli are Hill's means for a dense polycrystal at 0 K. They say how a perfect crystal gives at first, and nothing of when it yields or breaks. Our DFT code, VASP or ABINIT gives the forces and stresses, and our own scripts fit the constants to them. Outside our DFT code they also relax the atoms, and they correct VASP's stress for its cutoff."}, "notes": ["VASP strained the relaxed crystal, in BEEF-vdW."], "caution": "Some of these results are doubtful; see the notes after them.", "values": {"bulk_modulus_in_GPa": null, "shear_modulus_in_GPa": null, "Young's_modulus_in_GPa": null}, "structure": {"origin_choice": 2, "cell": {"a": 6.951}, "sites": [["Li", "8a", 0.125, 0.125, 0.125], ["In", "8b", 0.375, 0.375, 0.375]], "relaxed_in": "BEEF-vdW", "starting_structure": "a measured one from the Crystallography Open Database"}, "notes_on_the_results": {"notes": ["Elastic constants in GPa (atoms relaxed under strains of about 2%): C₁₁ = 29.0, C₁₂ = 31.4, C₄₄ = 20.2.", "The crystal is mechanically unstable, and has no moduli: a strain in the proportions ε₁ = ε₂ = −0.5, ε₃ = 1 lowers its energy. That strain's stiffness is so near zero that a small error could reverse this."], "on_the_method": {"caveats": ["The crystal is mechanically unstable, and has no moduli: a strain in the proportions ε₁ = ε₂ = −0.5, ε₃ = 1 lowers its energy. That strain's stiffness is so near zero that a small error could reverse this."]}}, "run_times": {"this_calculation": ["The learned potential PET-OMat, finite-difference Hessian to precondition DFT's relaxation, 2 runs (4 atoms): 10 s each on 4 vCPUs (AMD EPYC).", "VASP, BEEF-vdW relaxation in a fixed cell for the elastic constants, 2 runs (4 atoms, 15×15×15 k-mesh): 6.0 min (3 steps) and 8.8 min (5 steps) on 16 vCPUs (AMD EPYC).", "Together these used 4.0 vCPU-hours."]}}